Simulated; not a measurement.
{"formula": "MgHfZn4", "space_group": "P6/mmm", "property": "orbital make-up of the electronic states", "method": {"name": "r²SCAN, with Löwdin's projections of the states", "program": "our DFT code", "known_error": "In our tests on 61 crystals, our DFT code and VASP agreed within 0.05 eV on a centre and 1 point on a share nine times in ten, but another choice of orbitals often changes a share by 10 to 60% of itself, and typically moves a centre by 0.1 eV, or by 0.3 for an early metal's d and 0.7 for a metal's p."}, "notes": ["Our DFT code projects the states on free atoms' orbitals, made orthogonal by Löwdin's method, and our own script averages over energy, so counts and shares are approximate.", "A shell's centre is the mean energy of the middle 80% of its filled states, over all its element's atoms, and its marks are the means around their 10% and 90% points. Its count includes its share of the bonds, so a formally empty shell has one too.", "In our tests against measurement (in arXiv:1505.05245 and arXiv:2007.11150), r²SCAN put the d states of Zn and Cd 1.6 to 3.2 eV too high.", "Energies are from the Fermi level, and states are counted down to −17 eV. A shell may have gaps between its marks, so its centre is a mean and needn't be a level. Weight in a distant band can pull a mark far out, and the centre too.", "Densities of states are of both spins, and are converged to about 5%, except beside narrow peaks and in dips. Those at the Fermi level are averaged over about 0.1 eV, so beside a steep edge they take in its tail.", "These states are calculated without spin–orbit coupling, which would split Hf 5d."], "caution": "Some of these results are doubtful; see the notes after them.", "values": {"filled_shells": {"Hf 5d": {"electrons_per_atom": 4.2, "centre_eV": -2.18, "lower_mark_eV": -6.2, "upper_mark_eV": -0.4}, "Zn 3d": {"electrons_per_atom": 10.0, "centre_eV": -7.55, "lower_mark_eV": -8.0, "upper_mark_eV": -7.0}}, "states_at_the_fermi_level_per_eV_per_atom": 0.27, "mean_states_per_eV_per_atom_in_ranges_from_the_fermi_level": {"−1.5 to 0 eV": 0.43, "−0.3 to 0 eV": 0.3, "0 to 0.3 eV": 0.26, "0 to 1.5 eV": 0.27}, "shares_at_the_fermi_level_percent": {"Hf 5d": 50, "Zn 3d": 2, "the rest": 48}, "states_at_the_fermi_level_per_eV_per_atom_of_its_element": {"Hf 5d": 0.8, "Zn 3d": 0.009}}, "structure": {"cell": {"a": 4.303, "c": 6.186}, "sites": [["Mg", "1a", 0, 0, 0], ["Hf", "1b", 0, 0, 0.5], ["Zn", "4h", "1/3", "2/3", 0.2678]], "relaxed_in": "r²SCAN", "starting_structure": "a guess, made by putting other elements into another crystal's structure, and relaxing or resizing it with learned potentials"}, "ground_state": {"method": "r²SCAN", "program": "our DFT code", "energy_above_hull_meV_per_atom": 0, "magnetic_order": "none"}, "notes_on_the_results": {"notes": ["Within 1.5 eV of the Fermi level the density of states, per eV and atom and averaged over about 0.1 eV, is highest (0.62) at −1.10 eV. It stays above half of that from −2.18 to −0.23 eV, which reaches beyond those 1.5 eV. Within 1.5 eV of the Fermi level it is lowest (0.25) at +0.45 eV.", "The rest of the states lies in shells that aren't named, such as most elements' outer s, or in no orbital, as between the atoms. At the Fermi level it is so large that the named shells are a poor description. Most metals' empty p shells aren't projected on, so their neighbours' counts and shares take in part of that weight."]}, "run_times": {"this_property": ["Our DFT code, r²SCAN single point with density of states (6 atoms, 600 k-points, 3,564-point k-mesh for the density of states): 25 s on 4 vCPUs (AMD EPYC)."]}}